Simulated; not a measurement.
{"material": "A free film of monoclinic (P2₁/c) ZrO2 with (111) faces, 6 layers of cations thick, at its crystal's own lattice, bare, doped with 1 × (2 Y for Zr and 1 O vacancy) in the cell", "series": ["A free film of ZrO2, 6 layers of cations thick, with 4 in each, at its crystal's own lattice, doped with 1 × (2 Y for Zr and 1 O vacancy) in the cell. What changes is the phase and its face.", "A free film of a compound in the phase monoclinic (P2₁/c) with (111) faces, 6 layers of cations thick, at its crystal's own lattice, bare, doped with 1 × (2 Y for the host's cation and 1 O vacancy) in the cell. What changes is the compound.", "A free film of monoclinic (P2₁/c) ZrO2 with (111) faces, 6 layers of cations thick, at its crystal's own lattice, bare, doped with 1 × (a dopant's neutral group) in the cell. What changes is the dopant."], "method": "Plane-wave PAW DFT in VASP 6.6.1, with static nuclei and a 600 eV cutoff, on a neutral periodic film of Zr22Y2O47 with 14 Å of vacuum and a dipole correction. It was cut from the crystal's r²SCAN+rVV10 structure (indexed on a cell of 5.130, 5.234 and 5.291 Å at 90.0°, 99.1° and 90.0°), with a face of 7.328 × 7.442 Å at 115.0°. Energies are on a 1×2 k-mesh that is shifted off Γ. Levels are on a 2×2 one with Γ, which can miss a band's edge, and so are HSE06's energies, as differences from r²SCAN+rVV10's. One-shot HSE06 is HSE06's energy and levels on r²SCAN+rVV10's orbitals, without self-consistency. There is no vibrational energy, substrate or electrode. The cell has 24 cation sites, 4 in each layer, so the dopants aren't dilute. At each depth the learned potential PET-MAD, with an electrostatic term of ours, searched their sites and surroundings, from the undoped film's r²SCAN+rVV10 structure. The dopants stay in the named layers of cations, or for an anion beside them, and anything that only balances their charge may lie about a layer further. The middle is only 2 layers under a face's, so it isn't the bulk. It is both central layers, which dopants may share, so the sign of the vacuum's step there can depend on which the search took. r²SCAN+rVV10 relaxed the lowest few, with every atom free and steps from PET-MAD, and the other functionals' values are single points on the lowest that keeps the phase, or failing that the lowest. For the solution energy the undoped film takes up 2 cations of bixbyite Y2O3 and gives off 2 cations of monoclinic ZrO2. By our own mark, a doped film keeps its phase if the bonds of the half of its cations that lie furthest from the dopants are, as vectors, within 0.16 Å of the undoped film's on average.", "known_errors": ["r²SCAN+rVV10's segregation energies, against 4 estimated from annealed surfaces (Y in ZrO2 and Al2O3, Ca in MgO and Mg in Al2O3): 143% off on average (our mark is 50%), and 3 are too large in size; 4 of 4 have the right sign. This missed our marks. Their trends across dopants, and the solution energies, are unchecked.", "The crystals' ionisation energies in HSE06, one-shot or self-consistent, against 9 from photoemission on oxides and GaN: 7% off on average (our mark is 10%), and 3 are too large in size; the changes between them are 71% off (mark 50%), and 24 of 27 go the right way. This missed our marks.", "A search with twice the effort, from another seed, found a lower form, by over 0.05 eV a cell, in 3 of 35 of the dopants' depths that keep their phase. The largest gain was 1.05 eV a cell, or 70% of their mean solution energy.", "In PBEsol, Quantum ESPRESSO's energies for each area differ from VASP's by 1.1% on average, in 82 of our bare films.", "On average over the 319 of our bare ZrO2 films that had both, one-shot HSE06 differs from self-consistent HSE06 by 0.2% in the energy for each area, +0.05 eV (+0.6%) in the ionisation energy and +0.12 eV (+2.4%) in the gap.", "A dopant's own empty level may be further off. One-shot gaps are wider than self-consistent ones by 10% in TiO2, 32% in CeO2, and within 5% of them in our other compounds that had both.", "A doped film often has several nearly tied forms, and which is lowest can change the vacuum's step by 1 eV, or as much as its whole size."], "thickness_at_the_crystal's_density_nm": 1.7, "segregation_energy_eV_per_Y": {"about": "The film's energy with the dopants there, over that with them in its middle.", "in the top layer": {"r²SCAN+rVV10": -0.89, "r²SCAN": -0.849, "PBEsol": -0.787, "LDA": -0.816, "one-shot HSE06": -0.828, "methods_agree_on_the_sign": "yes"}, "in the second layer": {"r²SCAN+rVV10": -0.559, "r²SCAN": -0.556, "PBEsol": -0.531, "LDA": -0.538, "one-shot HSE06": -0.573, "methods_agree_on_the_sign": "yes"}}, "about_the_edges": "Against the vacuum beside each face. The film's own edges are its last filled and first empty levels, wherever in the film they lie.", "the_undoped_film's_own_edges_eV": {"r²SCAN+rVV10": {"top": {"ionisation_energy": 7.12, "electron_affinity": 2.96}, "bottom": {"ionisation_energy": 7.12, "electron_affinity": 2.96}, "gap": 4.16}, "one-shot HSE06": {"top": {"ionisation_energy": 7.86, "electron_affinity": 2.52}, "bottom": {"ionisation_energy": 7.87, "electron_affinity": 2.52}, "gap": 5.35}}, "about_the_sites": "Coordinations are Hoppe's effective ones, with their weighted bond lengths, and charges are Bader's. A vacancy's place is the undoped film's O site that is left over when the others are paired with the doped film's anions. Those often move so that two or more sites share the vacancy, and another of them, a few Å away, could then as well have been given.", "with_the_dopants": {"in the top layer": {"search": "PET-MAD relaxed 798 starts, of which 0 left the phase, and r²SCAN+rVV10 relaxed 2. Of PET-MAD's starts, 2 came from the forms that like dopants or hosts take. The others ended +0.30 eV from this one.", "r²SCAN+rVV10_change_in_the_bonds_far_from_them_A": 0.01, "that_change_in_each_layer_from_the_top_A": [0.42, 0.17, 0.04, 0.01, 0.01, 0.0], "solution_energy_eV_per_Y": {"r²SCAN+rVV10": -0.212, "r²SCAN": -0.191, "PBEsol": -0.158, "LDA": -0.164, "one-shot HSE06": -0.19, "methods_agree_on_the_sign": "yes"}, "change_from_the_undoped_film_in_the_top's_vacuum_over_the_bottom's_eV": {"r²SCAN+rVV10": -0.27, "r²SCAN": -0.27, "PBEsol": -0.27, "LDA": -0.27}, "the_film's_own_edges_eV": {"r²SCAN+rVV10": {"top": {"ionisation_energy": 6.65, "electron_affinity": 2.65}, "bottom": {"ionisation_energy": 6.92, "electron_affinity": 2.92}, "gap": 4.0}, "one-shot HSE06": {"top": {"ionisation_energy": 7.4, "electron_affinity": 2.21}, "bottom": {"ionisation_energy": 7.67, "electron_affinity": 2.48}, "gap": 5.19}}, "r²SCAN+rVV10_sites": [{"what": "Y", "depth_under_the_top_layer_A": -0.03, "coordination": 5.9, "bond_A": 2.312, "bader_charge_e": 2.26}, {"what": "Y", "depth_under_the_top_layer_A": -0.11, "distances_to_those_before_A": [3.63], "coordination": 4.9, "bond_A": 2.254, "bader_charge_e": 2.24}, {"what": "O vacancy", "depth_under_the_top_layer_A": -1.02, "distances_to_those_before_A": [3.56, 1.97]}]}, "in the second layer": {"search": "PET-MAD relaxed 799 starts, of which 1 left the phase, and r²SCAN+rVV10 relaxed 2. Of PET-MAD's starts, 3 came from the forms that like dopants or hosts take. The others ended +0.22 eV from this one.", "r²SCAN+rVV10_change_in_the_bonds_far_from_them_A": 0.05, "that_change_in_each_layer_from_the_top_A": [0.43, 0.35, 0.15, 0.08, 0.04, 0.02], "solution_energy_eV_per_Y": {"r²SCAN+rVV10": 0.119, "r²SCAN": 0.102, "PBEsol": 0.098, "LDA": 0.115, "one-shot HSE06": 0.065, "methods_agree_on_the_sign": "yes"}, "change_from_the_undoped_film_in_the_top's_vacuum_over_the_bottom's_eV": {"r²SCAN+rVV10": -0.74, "r²SCAN": -0.74, "PBEsol": -0.67, "LDA": -0.67}, "the_film's_own_edges_eV": {"r²SCAN+rVV10": {"top": {"ionisation_energy": 6.37, "electron_affinity": 2.6}, "bottom": {"ionisation_energy": 7.11, "electron_affinity": 3.34}, "gap": 3.76}, "one-shot HSE06": {"top": {"ionisation_energy": 7.12, "electron_affinity": 2.2}, "bottom": {"ionisation_energy": 7.86, "electron_affinity": 2.94}, "gap": 4.92}}, "r²SCAN+rVV10_sites": [{"what": "Y", "depth_under_the_top_layer_A": 2.8, "coordination": 6.5, "bond_A": 2.285, "bader_charge_e": 2.25}, {"what": "Y", "depth_under_the_top_layer_A": 2.74, "distances_to_those_before_A": [3.54], "coordination": 6.7, "bond_A": 2.312, "bader_charge_e": 2.26}, {"what": "O vacancy", "depth_under_the_top_layer_A": 1.3, "distances_to_those_before_A": [3.77, 3.55]}]}, "in the middle": {"search": "PET-MAD relaxed 904 starts, of which 32 left the phase, and r²SCAN+rVV10 relaxed 5. Of PET-MAD's starts, 5 came from the forms that like dopants or hosts take. The others ended +0.18, +0.18, +0.22 and +0.28 eV from this one.", "r²SCAN+rVV10_change_in_the_bonds_far_from_them_A": 0.06, "that_change_in_each_layer_from_the_top_A": [0.08, 0.15, 0.34, 0.24, 0.06, 0.02], "solution_energy_eV_per_Y": {"r²SCAN+rVV10": 0.678, "r²SCAN": 0.658, "PBEsol": 0.629, "LDA": 0.653, "one-shot HSE06": 0.638, "methods_agree_on_the_sign": "yes"}, "change_from_the_undoped_film_in_the_top's_vacuum_over_the_bottom's_eV": {"r²SCAN+rVV10": -0.24, "r²SCAN": -0.24, "PBEsol": -0.22, "LDA": -0.23}, "the_film's_own_edges_eV": {"r²SCAN+rVV10": {"top": {"ionisation_energy": 6.86, "electron_affinity": 2.91}, "bottom": {"ionisation_energy": 7.11, "electron_affinity": 3.16}, "gap": 3.95}, "one-shot HSE06": {"top": {"ionisation_energy": 7.61, "electron_affinity": 2.47}, "bottom": {"ionisation_energy": 7.85, "electron_affinity": 2.72}, "gap": 5.14}}, "r²SCAN+rVV10_sites": [{"what": "Y", "depth_under_the_top_layer_A": 8.48, "coordination": 6.7, "bond_A": 2.293, "bader_charge_e": 2.25}, {"what": "Y", "depth_under_the_top_layer_A": 5.76, "distances_to_those_before_A": [3.57], "coordination": 5.9, "bond_A": 2.242, "bader_charge_e": 2.22}, {"what": "O vacancy", "depth_under_the_top_layer_A": 6.44, "distances_to_those_before_A": [4.25, 2.01]}]}}, "r²SCAN+rVV10_structure_with_the_dopants_in_the_top_layer": {"cell_A": [[7.328, 0.0, 0.0], [-3.15, 6.743, 0.0], [0.0, 0.0, 30.3]], "fractional_positions": {"O": "0.1932 0.3304 0.7695; 0.6390 0.6869 0.7686; 0.5891 0.2103 0.7608; 0.1402 0.7718 0.7479; 0.8210 0.0318 0.7191; 0.7675 0.5207 0.7042; 0.4041 0.6071 0.6985; 0.3223 0.2349 0.6837; 0.9878 0.3559 0.6704; 0.5196 0.9966 0.6679; 0.9535 0.8552 0.6614; 0.1783 0.6854 0.6252; 0.5774 0.5225 0.6194; 0.1249 0.1738 0.6102; 0.7674 0.2721 0.6036; 0.6949 0.9104 0.5888; 0.3517 0.0177 0.5779; 0.9012 0.6662 0.5719; 0.3022 0.5105 0.5654; 0.5387 0.3406 0.5306; 0.9387 0.1835 0.5247; 0.4891 0.8340 0.5176; 0.1429 0.9380 0.5084; 0.0549 0.5683 0.4940; 0.7138 0.6752 0.4855; 0.2627 0.3283 0.4773; 0.6637 0.1680 0.4714; 0.9020 0.9999 0.4372; 0.3020 0.8414 0.4319; 0.8505 0.4912 0.4226; 0.5053 0.5971 0.4146; 0.4234 0.2331 0.3998; 0.0780 0.3352 0.3909; 0.6243 0.9792 0.3844; 0.0276 0.8265 0.3780; 0.2599 0.6609 0.3429; 0.6655 0.5134 0.3368; 0.2149 0.1514 0.3295; 0.8551 0.2483 0.3227; 0.8068 0.8929 0.3055; 0.4437 0.9942 0.3007; 0.9805 0.6170 0.2851; 0.3815 0.4865 0.2837; 0.6067 0.3131 0.2476; 0.0334 0.1885 0.2416; 0.5865 0.8111 0.2393; 0.2302 0.9119 0.2305", "Y": "0.9277 0.3469 0.7423; 0.4782 0.8830 0.7398", "Zr": "0.4528 0.3953 0.7420; 0.8926 0.7965 0.7312; 0.8128 0.0648 0.6466; 0.2634 0.9996 0.6427; 0.2932 0.4671 0.6424; 0.8551 0.5358 0.6372; 0.6229 0.6530 0.5542; 0.1853 0.7214 0.5503; 0.6547 0.1253 0.5453; 0.2156 0.1987 0.5427; 0.9850 0.3122 0.4588; 0.5493 0.3844 0.4571; 0.0151 0.7834 0.4517; 0.5792 0.8538 0.4495; 0.3497 0.9732 0.3671; 0.9097 0.0396 0.3633; 0.3745 0.4443 0.3576; 0.9420 0.5141 0.3538; 0.6986 0.6175 0.2724; 0.2914 0.7284 0.2700; 0.7574 0.1050 0.2637; 0.2930 0.1644 0.2618"}}, "run_times": ["a crystal's r²SCAN+rVV10 relaxation in VASP, with steps from PET-MAD (12 atoms): 274 s on 16 vCPUs (AMD EPYC).", "a search of the faces with the learned potential PET-MAD, 2 runs (72 atoms): 223 to 258 s each on 16 vCPUs (AMD EPYC, Intel Xeon).", "a film's r²SCAN+rVV10 relaxation in VASP, with steps from PET-MAD, 10 runs (71 to 72 atoms): 964 to 1,997 s each on 16 vCPUs (AMD EPYC, Intel Xeon).", "a search of the dopants' sites with the learned potential PET-MAD, 12 runs (71 atoms): 270 to 566 s each on 32 vCPUs (AMD EPYC, Intel Xeon).", "a search of the dopants' sites with the learned potential PET-MAD, 3 runs (71 atoms): 89 to 95 s each on 8 vCPUs (AMD EPYC).", "a film's single points in VASP, in r²SCAN+rVV10, r²SCAN, PBEsol and the LDA, with Bader's charges by critic2, 4 runs (71 to 72 atoms): 1,712 to 2,863 s each on 16 vCPUs (AMD EPYC, Intel Xeon).", "a film's one-shot HSE06 single point in VASP, after one in r²SCAN+rVV10, 4 runs (71 to 72 atoms): 1,313 to 3,220 s each on 32 vCPUs (AMD EPYC, Intel Xeon).", "a crystal's single points in VASP, in r²SCAN+rVV10, r²SCAN, PBEsol and the LDA, with Bader's charges by critic2 (12 atoms): 274 s on 8 vCPUs (AMD EPYC).", "a crystal's one-shot HSE06 single point in VASP, after one in r²SCAN+rVV10, 2 runs (12 atoms): 165 to 197 s each on 8 vCPUs (AMD EPYC, Intel Xeon).", "a crystal's r²SCAN+rVV10 relaxation in VASP, with steps from PET-MAD (40 atoms): 1,171 s on 32 vCPUs (AMD EPYC).", "a crystal's single points in VASP, in r²SCAN+rVV10, r²SCAN, PBEsol and the LDA, with Bader's charges by critic2 (40 atoms): 1,337 s on 32 vCPUs (AMD EPYC).", "a crystal's one-shot HSE06 single point in VASP, after one in r²SCAN+rVV10 (40 atoms): 751 s on 16 vCPUs (AMD EPYC).", "a crystal's single points in VASP, in r²SCAN+rVV10, r²SCAN, PBEsol and the LDA, with Bader's charges by critic2 (12 atoms): 179 s on 16 vCPUs (AMD EPYC)."]}